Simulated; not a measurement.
{"formula": "Ti4InAl", "space_group": "C2/m", "property": "altermagnetism and spin splitting", "method": {"name": "r²SCAN", "program": "dft", "known_error": "Its classing of a given order agreed with a second analysis for all 137 antiferromagnets in our tests, so it is as sure as the calculated order and structure."}, "caution": "The crystal's structure or ground state is in some doubt; see the notes after the results.", "structure": {"cell": {"a": 9.777, "b": 3.035, "c": 7.727, "beta": 113.13}, "sites": [["Ti", "4i", 0.3326, 0, 0.1759], ["Ti", "4i", 0.3329, 0, 0.6582], ["In", "2a", 0, 0, 0], ["Al", "2c", 0, 0, 0.5]], "relaxed_in": "r²SCAN", "starting_structure": "a calculated one from the Alexandria database"}, "values": {"is_altermagnet": false, "largest_spin_moment_within_a_sphere_μB": 0.73}, "ground_state": {"method": "r²SCAN", "program": "dft", "energy_above_hull_meV_per_atom": 39, "magnetic_order": "antiferromagnetic"}, "notes_on_the_results": {"notes": ["In the calculated order, spins are opposed in half of the Ti1–Ti1 pairs at 2.98 Å and in all at 3.04 Å. An element's sites are numbered as they come in the structure. The real crystal's pattern can be another.", "It isn't an altermagnet, since a translation takes one spin's atoms to the other's, which makes the two spins' bands the same at every k-point. None of the orders that were searched is one.", "The remaining notes are on the crystal's structure and ground state.", "Only some starts reach its moments, and DFT often gives such a metal moments that the real one lacks, so this one's may not be real.", "In its magnetic order, a distortion strains the crystal by up to 0.8% and shifts atoms by up to 0.02 Å, which is averaged out in the structure that is given."]}}